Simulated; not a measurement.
{"formula": "Ra3Ir2H12", "space_group": "P-3m1", "property": "electric field gradients and quadrupole couplings", "method": {"name": "r²SCAN", "program": "dft", "known_error": "These runs use's own PAW data, which differ from the ground state's."}, "notes": ["The gradients are for atoms at rest. Vzz is the tensor's principal value of largest size. A coupling is the size of eQVzz/h, for the isotope's tabulated quadrupole moment Q (Stone, IAEA, INDC(NDS)-0833, 2021). A site's number counts its element's sites in the structure's order.", "Spin–orbit coupling is left out, which can move the gradients at and beside Ir. In our tests it moved some heavy elements' by next to nothing, and Bi's in Bi₂Se₃ by over half.", "We haven't compared a gradient at Ra1 and Ra2 with measurement, so the known error doesn't cover it.", "Our tests had no ²H.", "The remaining notes are on the crystal's structure and ground state.", "Nearly all the compounds of Ra from which the hull is built are copies of like elements' compounds, so a missing competing phase is likelier than usual.", "The gap in r²SCAN is typically 20 to 30% too narrow, by our tests.", "With spin–orbit coupling a gap in r²SCAN is usually too narrow, so it needn't be nearer the real one than the gap without."], "structure": {"cell": {"a": 5.636, "c": 9.065}, "sites": [["Ra", "1a", 0, 0, 0], ["Ra", "2d", "1/3", "2/3", 0.3584], ["Ir", "2d", "1/3", "2/3", 0.7621], ["H", "6i", 0.1903, 0.8097, 0.6574], ["H", "6i", 0.4692, 0.5308, 0.8721]], "relaxed_in": "r²SCAN", "starting_structure": "a guess, made by putting other elements into another crystal's structure, with its cell estimated from like compounds, by learned potentials and a fit to DFT's volumes"}, "values": {"sites": {"Ra1": {"Vzz_1e21_V_per_m2": 13.1, "asymmetry": 0.0}, "Ra2": {"Vzz_1e21_V_per_m2": 12.5, "asymmetry": 0.0}, "Ir": {"Vzz_1e21_V_per_m2": -1.61, "asymmetry": 0.0, "Vzz_axis": "along c", "isotope": "191Ir", "quadrupole_coupling_size_MHz": 31.7, "highest_NQR_line_MHz": 15.9}, "H1": {"Vzz_1e21_V_per_m2": 1.09, "asymmetry": 0.18, "isotope": "2H", "quadrupole_coupling_size_MHz": 0.076, "highest_NQR_line_MHz": 0.06}, "H2": {"Vzz_1e21_V_per_m2": 1.23, "asymmetry": 0.01, "isotope": "2H", "quadrupole_coupling_size_MHz": 0.085, "highest_NQR_line_MHz": 0.064}}}, "ground_state": {"method": "r²SCAN", "program": "dft", "energy_above_hull_meV_per_atom": 0, "magnetic_order": "none"}, "notes_on_the_results": {"notes": ["By Löwdin's projections in the DFT code, Ir's d orbitals hold 7.99 electrons, and dxy + dx²−y² − (dxz + dyz)/2 − dz² is −0.01, with z along the axis of Vzz. These counts move charge from anions to cations, so they compare only between sites with like neighbours, and to about 0.03 electron. A positive imbalance makes Vzz more positive, but uneven p orbitals, which aren't counted, often outweigh it.", "The gradient at Ir is less sure than the known error says."]}, "run_times": {"this_property": ["r²SCAN single point with electric field gradients (17 atoms, 196 k-points): 18 s on 4 vCPUs (Intel Xeon).", "r²SCAN single point (17 atoms, 196 k-points): 29 s on 4 vCPUs (Intel Xeon).", "Together these used 3.1 vCPU-minutes."]}}